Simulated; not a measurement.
{"formula": "ZrSe2S", "space_group": "P2_1/m", "property": "spin–orbit splittings at the band edges", "method": {"name": "r²SCAN with spin–orbit coupling", "program": "dft", "known_error": "In our tests on 11 semiconductors with no atom heavier than tellurium, r²SCAN's split-off energies were typically 5% under the measured ones (in Carrier and Wei, arXiv:cond-mat/0403409), while its gaps are usually too narrow, and its spin splittings have had only one test against measurement (Sakano et al., arXiv:1205.3005)."}, "notes": ["The bands, and so the gap, were made self-consistent with spin–orbit coupling, with no atom moved.", "The crystal has an inversion, which with time reversal keeps every level twofold, so no band's spins are split.", "Coordinates of k are in the reciprocal axes of the conventional cell."], "caution": "The crystal's structure or ground state is in some doubt; see the notes after the results.", "structure": {"cell": {"a": 5.288, "b": 3.709, "c": 9.36, "beta": 97.61}, "sites": [["Zr", "2e", 0.2167, 0.25, 0.3536], ["Se", "2e", 0.0512, 0.25, 0.8226], ["Se", "2e", 0.6108, 0.25, 0.8305], ["S", "2e", 0.7375, 0.25, 0.4497]], "relaxed_in": "r²SCAN+rVV10", "starting_structure": "a calculated one from the Open Quantum Materials Database"}, "values": {"r²SCAN_gap_without_the_coupling_eV": 0.81, "r²SCAN_gap_with_the_coupling_eV": 0.77, "valence_top_at": "near k = (0.12, 0, 0.17)", "conduction_bottom_at": "zone-boundary point k = (0.5, 0, 0)", "valence_spin_splitting_meV": 0, "valence_spin_splitting_coefficient_α_eV_Å": 0, "conduction_spin_splitting_meV": 0, "conduction_spin_splitting_coefficient_α_eV_Å": 0}, "ground_state": {"method": "r²SCAN+rVV10", "program": "dft", "energy_above_hull_meV_per_atom": 0, "magnetic_order": "none"}, "notes_on_the_results": {"notes": ["Without the coupling, neither edge is a threefold level that lies clear of the other bands, so no split-off energy is given.", "The remaining notes are on the crystal's structure and ground state.", "At its size, the gap in r²SCAN+rVV10 is typically 20 to 40% too narrow, by our tests, and can be under half the real one."]}, "run_times": {"this_property": ["r²SCAN single point, 2 runs (8 atoms): 6 s (48 k-points) and 12 s (210 k-points) on 4 vCPUs (Intel Xeon).", "r²SCAN single point with band energies, 3 runs (8 atoms, 48 k-points): from 5 s (bands at 10 k-points) to 11 s (bands at 114 k-points) on 4 vCPUs (AMD EPYC), summing to 22 s.", "r²SCAN+SOC single point with band energies (8 atoms, 48 k-points, with a search for the band edges over many further k-points): 13 s on 16 vCPUs (AMD EPYC).", "Together these used 6.1 vCPU-minutes."]}}